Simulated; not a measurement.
{"formula": "NaSi3As3", "space_group": "Pbam", "property": "refractive index and optical absorption", "method": {"name": "r²SCAN by independent particles, moved to HSE06's gap, without excitons, local fields, phonons or spin–orbit coupling", "program": "dft", "known_error": "In our tests on 54 crystals with direct gaps over 1.2 eV, it missed the refractive index measured below the gap by 3% on average, while Abbe numbers were about a quarter too high, and absorption near the edge was often only half the measured."}, "notes": ["The onsets share the error of HSE06's gap. In our tests on 150 semiconductors to which it gave 1 to 4 eV, HSE06 missed the measured gap by 0.3 eV on average, and was up to about 1 eV too narrow in ionic ones.", "The remaining notes are on the crystal's structure and ground state.", "The gap in r²SCAN is typically 20 to 30% too narrow, by our tests."], "caution": "Some of these results are doubtful; see the notes after them.", "structure": {"cell": {"a": 10.065, "b": 18.033, "c": 3.647}, "sites": [["Na", "4g", 0.1648, 0.2031, 0], ["Si", "4g", 0.1119, 0.985, 0], ["Si", "4g", 0.1741, 0.8601, 0], ["Si", "4h", 0.0947, 0.4633, 0.5], ["As", "4g", 0.0883, 0.3799, 0], ["As", "4h", 0.1062, 0.7879, 0.5], ["As", "4h", 0.217, 0.0462, 0.5]], "relaxed_in": "r²SCAN", "starting_structure": "a guess, made by putting other elements into another crystal's structure, and relaxing or resizing it with learned potentials"}, "values": {"refractive_index_at_long_wavelengths": 2.98, "electronic_permittivity": 8.91, "refractive_index_at_589_nm": 3.44, "refractive_index_at_589_nm_by_polarisation": {"along a": 3.45, "along b": 3.28, "along c": 3.59}, "birefringence_at_long_wavelengths": 0.246, "birefringence_at_589_nm": 0.313, "abbe_number": null, "onset_of_direct_absorption_at_1_per_μm_eV": 2.26, "onset_above_band_gap_eV": 0.24, "onset_of_direct_absorption_at_10_per_μm_eV": 2.61, "direct_absorption_at_589_nm_per_μm": 0.051, "efficiency_of_an_ideal_solar_cell_0.5_μm_thick_by_direct_absorption_percent": 16.0}, "ground_state": {"method": "r²SCAN", "program": "dft", "energy_above_hull_meV_per_atom": 0, "magnetic_order": "none"}, "notes_on_the_results": {"notes": ["Every transition is moved up by 0.32 eV, which makes the least direct gap 2.05 eV, as in HSE06. The band gap in HSE06 is 2.02 eV, and without phonons nothing is absorbed between the two.", "The transition across r²SCAN's least direct gap, at Γ, is forbidden or nearly so: its Kane energy 2|p|²/m is under 0.01 eV. The first transition at that point whose mean Kane energy is 1 eV or more lies 0.93 eV higher.", "Some polarisation reaches 1 per μm at 2.17 eV, and at 2.34 eV all of them do, a spread of 0.17 eV. By axis, it is first reached at 2.17 eV along a, 2.34 eV along b and 2.31 eV along c.", "Up to 9 eV, the mean ε₂, smoothed by 0.1 eV, has a peak of 19 at 4.6 eV.", "Light of 589 nm lies above the direct gap, so the index there is the real part of a complex one, which we haven't tested and which can change fast with the wavelength. The mean index rises by 0.5313 from 656 to 486 nm, for an Abbe number of 4.6, which doesn't count, since the crystal absorbs at or near those wavelengths.", "Sunlight (AM1.5G) offers 14.2 mA/cm² above the band gap of 2.02 eV, of which a film 500 nm thick on a mirror, with no reflection at its front, absorbs 10.2. With only the radiative loss of a perfect absorber with that gap, a film's efficiency would be 16.0%."]}, "run_times": {"this_property": ["HSE06 single point with band energies (28 atoms, 24 k-points, bands at 8 k-points): 49 s on 32 vCPUs (Intel Xeon).", "r²SCAN single point with independent-particle optics (28 atoms, 24 k-points, 254 bands, k·p interpolation between the k-points): 2.9 min on 4 vCPUs (Intel Xeon).", "r²SCAN single point with independent-particle optics (28 atoms, 24 k-points, 1 k-point for the optics, 48 empty bands): 60 s on 4 vCPUs (Intel Xeon).", "Together these used 42 vCPU-minutes."]}}